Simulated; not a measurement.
{"formula": "SrCaS2", "space_group": "P4/nmm", "property": "band gap under pressure", "method": {"name": "r²SCAN+rVV10, from cells of slightly less and more volume with the shape and atoms relaxed, at 0 K", "program": "dft", "known_error": "In our tests of r²SCAN on nine mostly stiff crystals without moments, the gap's dE/d ln V was on average 1.0 eV from the measured one and its dE/dP 7 meV per GPa, though a soft crystal's error per GPa can be many times that."}, "notes": ["The remaining notes are on the crystal's structure and ground state.", "The gap in r²SCAN+rVV10 is typically 20 to 30% too narrow, by our tests."], "caution": "The crystal's structure or ground state is in some doubt; see the notes after the results.", "values": {"gap_slope_with_pressure_meV_per_GPa": -39.4, "gap_slope_with_log_volume_eV": 2.28, "least_direct_gap_slope_with_log_volume_eV": 2.28, "hydrostatic_bulk_modulus_GPa": 58.0}, "structure": {"origin_choice": 2, "cell": {"a": 4.149, "c": 11.676}, "sites": [["Sr", "2c", 0.25, 0.25, 0.1288], ["Ca", "2c", 0.25, 0.25, 0.6211], ["S", "2c", 0.25, 0.25, 0.3813], ["S", "2c", 0.25, 0.25, 0.8683]], "relaxed_in": "r²SCAN+rVV10", "starting_structure": "a calculated one from the Open Quantum Materials Database"}, "ground_state": {"method": "r²SCAN+rVV10", "program": "dft", "energy_above_hull_meV_per_atom": 23, "band_gap_eV": 2.78, "magnetic_order": "none"}, "notes_on_the_results": {"notes": ["With 2% less and more volume (steps of 0.02 in ln V), and the shape and atoms relaxed, the pressure changes by +1.21 and −1.11 GPa, which is a bulk modulus of 58.0 GPa. Each 1% of volume changes a by 0.33% and c by 0.33%.", "The r²SCAN+rVV10 gap changes by −47 meV when squeezed and by +44 meV when stretched, so dE/d ln V is 2.28 eV and dE/dP is −39.4 meV per GPa.", "The gap stays direct, so the least direct gap has nearly the same slope.", "The remaining notes are on the crystal's structure and ground state.", "Another structure of this formula, one from Alexandria in space group R-3m, lies 10 meV per atom below the crystal."]}, "run_times": {"this_property": ["r²SCAN+rVV10 relaxation in a fixed cell, 5 runs (8 atoms, 196 k-points): from 4 s (1 step) to 9 s (2 steps) on 16 vCPUs, summing to 33 s.", "r²SCAN+rVV10 single point with band energies, 3 runs (8 atoms, 50 k-points, bands at 30 k-points): 7 to 8 s each on 4 vCPUs (AMD EPYC), summing to 23 s.", "Together these used 10 vCPU-minutes."]}}